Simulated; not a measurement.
{"material": "amorphous W₅₇B₃₁Mo₁₂", "nominal_atomic_percent": {"B": 31.0, "Mo": 12.0, "W": 57.0}, "how_its_cells_were_made": "The learned potential PET-MAD-S 1.6 cooled 6 melts of about 100 atoms (starting temperature 4500 K) at 120 K/ps, with its pressure corrected to DFT's, to 45% of their starting temperature, and then to 300 K in a few ps. VASP, in r²SCAN at one k-point, without spin, then relaxed each glass's atoms and volume at 0 K. So fast a quench leaves more disorder than a real glass has, and the composition may really crystallise or unmix.", "cell": "Number 1 of 6. One cell's values scatter about the glass's.", "atoms_in_the_cell": {"B": 30, "Mo": 12, "W": 56}, "structure": {"method": "A learned potential's quench, relaxed in r²SCAN by VASP.", "cubic_cell_side_angstrom": 10.888, "positions_angstrom": {"B": [[9.37, 9.77, 1.95], [6.41, 0.8, 1.19], [3.99, 9.1, 4.23], [7.36, 4.97, 4.17], [7.53, 3.74, 7.08], [1.46, 9.95, 2.04], [9.02, 2.58, 9.88], [6.66, 6.5, 3.8], [6.83, 0.88, 4.6], [0.65, 5.72, 9.45], [1.22, 0.67, 4.42], [10.24, 9.7, 5.99], [0.77, 0.09, 9.8], [9.28, 10.63, 7.08], [5.82, 3.75, 1.54], [2.79, 6.8, 1.26], [8.03, 5.98, 10.35], [3.93, 8.87, 6.02], [9.04, 9.19, 9.64], [9.58, 2.33, 3.44], [1.87, 5.86, 6.45], [0.75, 4.01, 8.99], [8.22, 2.07, 4.59], [6.2, 8.43, 1.02], [10.53, 7.34, 3.74], [6.23, 5.72, 9.85], [4.96, 2.14, 6.74], [1.4, 1.49, 5.9], [6.89, 7.61, 7.29], [4.41, 0.46, 1.47]], "Mo": [[7.04, 7.9, 9.64], [2.17, 10.23, 5.96], [8.26, 0.44, 3.02], [4.35, 4.93, 0.3], [2.69, 5.35, 8.54], [9.65, 3.12, 7.94], [5.56, 3.71, 8.38], [8.81, 7.72, 0.87], [7.25, 10.15, 8.22], [0.59, 5.47, 4.6], [1.68, 4.8, 0.27], [10.11, 1.11, 5.42]], "W": [[10.69, 5.82, 7.44], [4.42, 7.44, 10.35], [7.96, 9.95, 5.3], [9.54, 0.49, 9.21], [5.69, 10.01, 2.81], [7.61, 1.47, 6.84], [3.0, 0.08, 3.27], [1.13, 3.56, 6.69], [10.67, 3.89, 2.04], [8.0, 5.62, 8.1], [1.44, 1.23, 8.09], [2.79, 2.75, 1.89], [5.1, 6.42, 8.01], [2.87, 2.98, 9.52], [3.46, 9.14, 1.28], [7.22, 3.84, 10.66], [4.93, 9.12, 7.96], [0.33, 6.68, 1.67], [7.7, 3.45, 2.67], [8.73, 6.88, 5.26], [3.38, 2.09, 4.98], [9.07, 4.02, 5.38], [5.27, 10.25, 10.53], [6.25, 3.03, 5.23], [5.9, 8.17, 5.23], [3.78, 4.38, 6.19], [4.73, 7.26, 2.64], [2.41, 0.58, 0.39], [4.89, 2.21, 0.11], [1.92, 8.01, 3.28], [4.25, 0.93, 8.35], [1.01, 2.91, 4.07], [3.45, 6.79, 5.12], [2.52, 5.19, 2.83], [5.08, 0.04, 5.67], [9.98, 7.18, 9.67], [0.59, 7.83, 5.77], [5.37, 1.85, 2.96], [5.06, 4.64, 3.45], [9.85, 4.57, 10.41], [10.63, 9.66, 3.76], [9.03, 5.84, 2.87], [2.58, 7.81, 7.57], [6.67, 6.02, 1.33], [7.86, 10.16, 0.41], [9.04, 8.29, 7.42], [0.37, 9.37, 8.25], [0.1, 9.53, 0.35], [7.01, 1.45, 9.71], [7.73, 8.38, 3.03], [0.42, 2.25, 10.59], [8.91, 1.84, 0.97], [1.71, 7.5, 10.21], [0.27, 0.99, 2.33], [6.34, 5.57, 5.96], [2.74, 9.79, 9.34]]}}, "density": {"method": "The volume that VASP's r²SCAN gave after the learned potential's quench.", "known_error": "Against 31 measured amorphous metals it was 3% high on average, and its root-mean-square error in a change was 9%.", "g_per_cm3": 15.1}, "resistivity": {"method": "Calculated by the Kubo–Greenwood formula, in r²SCAN without spin, by our plane-wave PAW DFT code, at 500 eV on a shifted 3×3×3 mesh. The formula's delta function is broadened to a half-width of 0.1 eV at 1/e of its height. The conductivity is averaged over the axes. The structure is VASP's relaxed one, with no thermal motion, so the temperature enters only by the Fermi function. Spin–orbit coupling, localisation beyond the cell, and a real sample's impurities, voids and surfaces are left out.", "known_error": "It narrowly missed our bar on 93 measured amorphous metals with under 40% of Mn, Fe and Co. It was about 10% low on average, and the root-mean-square error of the logarithm was 26% (32% among films), against 53% for one constant. By a split made afterwards, the 71 that are based on transition metals give 21% against 28%, with 83% of clearly different pairs in the right order, where our bar is 85%. All ten that measure over 300 µΩ cm came out at 0.4 to 0.7 of that. Only one of the 93 held nitrogen, and none was a boride or phosphide of an early transition metal.", "cautions": ["Some of these results are doubtful; see the notes after them."], "at_300_k_microohm_cm": 163.0, "at_other_broadenings_microohm_cm": {"0.05 eV": 173.0, "0.2 eV": 154.0, "0.4 eV": 149.0}, "notes_on_the_results": {"cautions": ["In this cell, the program found no broadening at which the conductivity is level at 300 K.", "Among the checked alloys that were calculated at 100 to 200 µΩ cm, one constant did as well as this method (22%), so a small difference from another such alloy may not be real."]}}, "density_of_states": {"method": "Our sums over the same levels, in r²SCAN without spin, by our plane-wave PAW DFT code, each broadened by exp(−x²/s²) with s = 0.15 eV, and counting both spins.", "known_error": "It wasn't checked against measurements. A measured Sommerfeld coefficient is larger than the bare one, by the electrons' coupling to vibrations and spins.", "at_the_fermi_level_per_ev_and_atom": 0.47}, "run_times": ["r²SCAN ground state and Kubo–Greenwood sums in our DFT code (98 atoms): 149 s on 16 vCPUs (AMD EPYC)."]}